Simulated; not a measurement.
{"formula": "SrCe2PuAs4", "space_group": "P2/m", "property": "plasma frequency and Fermi velocity", "method": {"name": "r²SCAN+rVV10", "program": "The DFT code and BoltzTraP2 26.3.1", "known_error": "In our tests on 28 metals, its plasma frequencies missed the measured ones by 13% in the median and were mostly too high, most of all in the magnets Fe and FeSn, at 1.7 and 2.6 times the measured."}, "notes": ["BoltzTraP2 interpolated the bands from 708 irreducible k-points. The sums over the Fermi surface are at 300 K, without spin–orbit coupling. The plasma frequency is Drude's, unscreened. All electrons are taken to have one mean free path λ, which isn't calculated. Correlations that make electrons heavier are left out.", "In reality an actinide's 5f bands are much changed by spin–orbit coupling and by correlation, which are left out, so these figures are only a rough guide wherever those bands reach the Fermi level.", "These are the figures of the magnetic order that is given, and can change much with that order.", "Where Ce's 4f states lie at the Fermi level, their correlation can make the real velocity and plasma frequency far lower.", "The remaining notes are on the crystal's structure and ground state.", "r²SCAN leaves the 4f electron of trivalent Ce at the Fermi level, which can make an insulator a metal. A partly filled 4f shell has several states in r²SCAN, and a calculation can end in one that is up to 0.1 eV per atom above the lowest.", "A partly filled 5f shell has several states in r²SCAN, and a calculation can end in one that is up to 0.1 eV per atom above the lowest, with another gap and another ranking of the magnetic orders. In our tests, r²SCAN's volumes for metals with moments on plutonium ran from 6% too small to 10% too large.", "The ground state's moments on plutonium are the spins alone, without the orbital moments that spin–orbit coupling brings. The real moments on plutonium, and their order, may be quite different, and in many such metals they vanish.", "Spin–orbit coupling, which is left out, splits the 5f bands of plutonium, and DFT can miss strong correlation in them, so the real states at the Fermi level may be quite different.", "r²SCAN+rVV10 can give a metal moments that are too large, or that the real one lacks, and can choose the wrong order."], "caution": "The crystal's structure or ground state is in some doubt; see the notes after the results.", "structure": {"cell": {"a": 7.395, "b": 4.265, "c": 7.415, "beta": 109.37}, "sites": [["Sr", "1a", 0, 0, 0], ["Ce", "1e", 0.5, 0.5, 0], ["Ce", "1g", 0.5, 0, 0.5], ["Pu", "1f", 0, 0.5, 0.5], ["As", "2m", 0.255, 0, 0.7393], ["As", "2n", 0.2656, 0.5, 0.2694]], "relaxed_in": "r²SCAN+rVV10", "starting_structure": "a calculated one from the Alexandria database"}, "values": {"plasma_frequency_eV": 0.51, "rms_fermi_velocity_1e5_m_per_s": 0.71, "resistivity_times_mean_free_path_1e-16_ohm_m2": 222, "lowest_plasma_frequency_eV": 0.4, "highest_plasma_frequency_eV": 0.59, "resistivity_times_mean_free_path_along_best_axis_1e-16_ohm_m2": 136, "resistivity_times_mean_free_path_along_worst_axis_1e-16_ohm_m2": 330, "spin_polarisation_of_current_percent": 93}, "ground_state": {"method": "r²SCAN+rVV10", "program": "dft", "energy_above_hull_meV_per_atom": 9, "magnetic_order": "ferrimagnetic", "kind_of_order_is_decided_in_this_method": false}, "notes_on_the_results": {"notes": ["The plasma frequency is 0.59 eV along b, 0.52 at 2° from [101] and 0.40 at 2° from [10−1], with a root mean square of 0.51.", "The resistivity times λ is 136 × 10⁻¹⁶ Ω m² along b, 321 at 4° from [10−1] and 330 at 4° from [101], with a harmonic mean of 222.", "The mean plasma frequency is 0.50 eV for the majority spin and 0.10 eV for the minority spin, which add in squares. In these sums the two spins have 0.22 and 0.32 states per eV and atom, with root-mean-square velocities of 1.10 and 0.17 × 10⁵ m/s. With one relaxation time, the current's spin polarisation is 93%, in favour of the majority spin.", "The remaining notes are on the crystal's structure and ground state.", "The magnetic order is undecided, since the lowest states are too close to rank with confidence.", "A further run with spin–orbit coupling ended with markedly other moments than the ground state's, which may or may not be the coupling's doing."]}, "run_times": {"this_property": ["r²SCAN+rVV10 single point with band energies, 8 runs (8 atoms, 432 k-points, spin-polarised): from 3.3 min (bands at 275 k-points) to 7.6 min (bands at 320 k-points) on 16 vCPUs (Intel Xeon), summing to 48 min.", "BoltzTraP2, band interpolation and Boltzmann transport, 3 runs (8 atoms, 13 bands): from 4 s (100 irreducible k-points) to 5 s (708 irreducible k-points) on 4 vCPUs (Intel Xeon), summing to 13 s.", "Together these used 13 vCPU-hours."]}}